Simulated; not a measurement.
{"formula": "SrNb2O4", "space_group": "Pbcm", "property": "lattice thermal conductivity", "of": {"temperature_K": 600}, "method": {"name": "the phonons' Boltzmann equation with three-phonon, four-phonon and isotope scattering, and wave-like tunnelling between branches, on forces from r²SCAN", "program": "The DFT code, phono3py 4.13 and FourPhonon 1.3, with our own scripts for the force constants", "known_error": "In our test of r²SCAN near 300 K on 44 crystals that are bonded in three dimensions, it lay typically 13% above single crystals' measured values and 50% above polycrystals', and one in ten was off by a factor of 2."}, "notes": ["The crystal is taken as perfectly ordered, and any mixing of its elements on one kind of site, as in a solid solution, would usually lower the conductivity, and greatly if their masses differ widely.", "The conductivity is a mean over directions, for the perfect lattice as it is at 0 K, whether or not that survives to this temperature.", "The force constants were fitted to the forces in 50 randomly displaced supercells, with Born charges found by perturbation theory with r²SCAN.", "The strongest bonds set the cubic forces' share, which says little of a loosely held atom.", "The carriers' medians are weighted by the heat that each mode carries, and that of the free path needn't be the product of the other two. These medians follow whichever modes still carry the heat, so more scattering can raise them.", "The carriers' speed along a direction is only its part that way, and the figures that name no direction are of the mean.", "Branches are counted from the lowest at each wavevector.", "The phonons' mesh has 189 wavevectors, and a listed mode's share of the heat is that of all its equivalent wavevectors together. The modes nearest Γ also stand for the longer waves that the mesh misses, so their shares, and those of the lowest frequencies, depend on the mesh.", "Tunnelling between branches is in the conductivity, and is left out of the shares of the heat and of the medians.", "The grains' walls are taken to scatter every phonon. The values by axis within one grain have the bulk crystal's tunnelling.", "An element's sites are numbered in the order in which the structure lists them.", "Wavevectors q are in the reciprocal axes of the conventional cell.", "The remaining notes are on the crystal's structure and ground state.", "The gap in r²SCAN is typically 20 to 30% too narrow, by our tests."], "structure": {"cell": {"a": 5.092, "b": 12.537, "c": 5.879}, "sites": [["Sr", "4d", 0.1987, 0.0036, 0.25], ["Nb", "4c", 0.3454, 0.25, 0], ["Nb", "4d", 0.1572, 0.7472, 0.25], ["O", "4d", 0.4876, 0.6461, 0.25], ["O", "4d", 0.4886, 0.8507, 0.25], ["O", "8e", 0.0093, 0.1445, 0.5044]], "relaxed_in": "r²SCAN", "starting_structure": "a calculated one from the Materials Project"}, "values": {"conductivity_W_per_m_K": 9.9, "conductivity_by_axis_W_per_m_K": {"a": 14, "b": 4.1, "c": 12}, "isotopically_pure_conductivity_W_per_m_K": 10, "conductivity_in_100_nm_grains_W_per_m_K": 8.0, "conductivity_by_axis_within_one_100_nm_grain_W_per_m_K": {"a": 11, "b": 2.9, "c": 10}, "frequency_below_which_heat_is_carried_in_100_nm_grains_cm-1": {"50%": 172, "90%": 306}, "percent_of_heat_by_the_lowest_three_branches_in_100_nm_grains": 18, "lattice_thermal_diffusivity_mm2_per_s": 3.5, "isochoric_heat_capacity_MJ_per_m3_K": 2.87, "heat_carriers": {"median_free_path_nm": 14, "median_speed_km_per_s": 3.5, "median_lifetime_ps": 4.4, "percent_of_heat_capacity_that_carries_half_the_heat": 3.8}, "heat_carriers_along_the_best_direction": {"median_speed_km_per_s": 2.9, "median_lifetime_ps": 4.3, "percent_of_heat_capacity_that_carries_half_the_heat": 2.6}, "heat_carriers_along_the_worst_direction": {"median_speed_km_per_s": 2.9, "median_lifetime_ps": 8.0, "percent_of_heat_capacity_that_carries_half_the_heat": 0.27}, "frequency_below_which_heat_is_carried_cm-1": {"50%": 153, "90%": 293}, "percent_of_heat_by_frequency_cm-1": {"0 to 50": 9, "50 to 100": 27, "100 to 150": 14, "150 to 200": 15, "200 to 250": 12, "250 to 300": 15, "300 to 350": 7, "over 350": 3}, "percent_of_heat_by_branch": {"1": 8, "2": 10, "3": 7, "4": 6, "5": 7, "6": 3, "7 to 84": 59}, "modes_that_carry_the_most_heat": [{"branch": 3, "at": "q = (1/9, 0, 0)", "equivalent_wavevectors": 2, "frequency_cm-1": 54, "speed_km_per_s": 7.1, "lifetime_ps": 25, "percent_of_heat": 2.4}, {"branch": 5, "at": "q = (0, 1/3, 0)", "equivalent_wavevectors": 2, "frequency_cm-1": 60, "speed_km_per_s": 6.6, "lifetime_ps": 14, "percent_of_heat": 1.7}, {"branch": 2, "at": "q = (0, 0, 1/7)", "equivalent_wavevectors": 2, "frequency_cm-1": 36, "speed_km_per_s": 4.3, "lifetime_ps": 38, "percent_of_heat": 1.6}, {"branch": 2, "at": "q = (1/9, 1/3, 1/7)", "equivalent_wavevectors": 8, "frequency_cm-1": 60, "speed_km_per_s": 4.3, "lifetime_ps": 12, "percent_of_heat": 1.6}, {"branch": 3, "at": "q = (1/9, 1/3, 0)", "equivalent_wavevectors": 4, "frequency_cm-1": 52, "speed_km_per_s": 4.4, "lifetime_ps": 20, "percent_of_heat": 1.5}, {"branch": 2, "at": "q = (1/9, 0, 0)", "equivalent_wavevectors": 2, "frequency_cm-1": 32, "speed_km_per_s": 4.3, "lifetime_ps": 42, "percent_of_heat": 1.5}, {"branch": 5, "at": "q = (1/9, 1/3, 1/7)", "equivalent_wavevectors": 8, "frequency_cm-1": 86, "speed_km_per_s": 5.2, "lifetime_ps": 7.1, "percent_of_heat": 1.4}, {"branch": 4, "at": "q = (1/9, 0, 1/7)", "equivalent_wavevectors": 4, "frequency_cm-1": 78, "speed_km_per_s": 5.7, "lifetime_ps": 11, "percent_of_heat": 1.3}], "heat_capacity_weighted_anharmonic_linewidth_percent_of_frequency": 1.1, "cubic_forces_at_classical_thermal_displacements_percent_of_harmonic": 15, "four_phonon_percent_of_heat_carrying_phonons_scattering": 6, "tunnelling_percent_of_conductivity": 4}, "ground_state": {"method": "r²SCAN", "program": "dft", "energy_above_hull_meV_per_atom": 0, "magnetic_order": "none"}, "notes_on_the_results": {"notes": ["The conductivity would be 6% higher without four-phonon scattering, and 2% lower in the relaxation-time approximation.", "Our own correction for the longest sound waves, which phono3py's mesh samples poorly, gives 8% of the conductivity.", "Tunnelling isn't calculated again for the mean values without four-phonon scattering, with one isotope of each element and in grains, but is held at 0.43 W/(m K).", "By the fitted force constants, the lowest optical mode at Γ is 44 cm⁻¹, moving the atoms mostly along c, with 76% of its kinetic energy on Nb (40% on Nb1 and 36% on Nb2) and 24% on O; and the lowest mode of the waves that double the cell, at q = (0, 1/2, 0), is 28 cm⁻¹, moving the atoms mostly along c, with 61% of its kinetic energy on Nb (31% on Nb1 and 30% on Nb2), 20% on O and 18% on Sr. Under 40 cm⁻¹ the fit can be off by tens of cm⁻¹, and can hide a weak instability.", "A separate calculation of its harmonic spectrum, by frozen waves, found no imaginary mode at its own wavevectors."]}, "run_times": {"this_property": ["Drawing of randomly displaced supercells: 3 s on 4 vCPUs (AMD EPYC).", "r²SCAN single point, 54 runs: from 19 s (84 atoms, 8 k-points) to 2.0 min (140 atoms, 16 k-points) on 16 vCPUs (AMD EPYC), summing to 40 min.", "r²SCAN DFPT permittivity and Born charges with their ground state (28 atoms, 48 k-points, further k-points of its own for the field's response): 58 s on 16 vCPUs (AMD EPYC).", "phono3py and FourPhonon, phonon Boltzmann transport with three-phonon scattering and randomly sampled four-phonon processes, after a fit of force constants to given forces (28 atoms, 189 three-phonon q-points): 5.9 min on 16 vCPUs (AMD EPYC).", "Together these used 13 vCPU-hours."]}}